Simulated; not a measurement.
{"formula": "Sr6Bi2PN", "space_group": "P2_1/c", "property": "band gap", "method": {"name": "HSE06, without phonons or spin–orbit coupling, but for the values that name the coupling", "program": "dft", "known_error": "In our tests on 56 compounds of Tl, Pb or Bi, HSE06 without spin–orbit coupling missed the measured gap by 0.5 eV on average, and was usually too wide."}, "notes": ["The change that spin–orbit coupling makes to the gap is from HSE06 made self-consistent with it.", "In our tests on 16 gaps under 4 eV, HSE06 with the coupling was 0.2 eV narrower than measured on average, and it can be 1 eV narrower in an ionic crystal."], "values": {"band_gap_eV": 1.06, "gap_type": "direct", "valence_top_at": "Γ", "conduction_bottom_at": "Γ", "least_direct_gap_eV": 1.06, "band_gap_with_spin_orbit_eV": 0.76, "least_direct_gap_with_spin_orbit_eV": 0.76}, "structure": {"cell": {"a": 7.683, "b": 7.71, "c": 13.352, "beta": 125.06}, "sites": [["Sr", "4e", 0.2099, 0.0097, 0.2639], ["Sr", "4e", 0.2535, 0.6971, 0.0289], ["Sr", "4e", 0.3319, 0.2235, 0.0277], ["Bi", "4e", 0.2552, 0.0298, 0.7502], ["P", "2a", 0, 0, 0], ["N", "2d", 0.5, 0, 0.5]], "relaxed_in": "r²SCAN+rVV10", "starting_structure": "a calculated one from the Alexandria database"}, "ground_state": {"method": "r²SCAN+rVV10", "program": "dft", "energy_above_hull_meV_per_atom": 36, "band_gap_eV": 0.95, "band_gap_with_spin_orbit_eV": 0.74, "magnetic_order": "none"}, "notes_on_the_results": {"notes": ["The coupling changes the ground state's gap, and its direct gaps on average, by so little that the bands are taken not to be inverted by it."]}, "run_times": {"this_property": ["HSE06 single point with band energies, 2 runs (20 atoms): 25 s (18 k-points, bands at 2 k-points) and 40 s (24 k-points, bands at 3 k-points) on 32 vCPUs (AMD EPYC).", "HSE06 single point with band energies (20 atoms, 8 k-points, bands at 1 k-point): 28 s on 16 vCPUs (AMD EPYC).", "HSE06+SOC single point (20 atoms, 18 k-points): 1.8 min on 32 vCPUs (AMD EPYC).", "Together these used 1.7 vCPU-hours."]}}